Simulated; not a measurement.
{"formula": "Ce2SbON", "space_group": "I-4m2", "property": "band gap", "method": {"name": "HSE06, without phonons or spin–orbit coupling, but for the values that name the coupling", "program": "dft", "known_error": "In our three tests on gaps that end in an empty f level, HSE06 without spin–orbit coupling lay 0 to 1.1 eV above the measured optical gap."}, "notes": ["The change that spin–orbit coupling makes to the gap is from HSE06 made self-consistent with it.", "The remaining notes are on the crystal's structure and ground state.", "The ground state's two gaps alone don't show whether spin–orbit coupling has inverted the bands."], "caution": "Some of these results are doubtful; see the notes after them.", "values": {"band_gap_eV": 0.3, "gap_type": "direct", "valence_top_at": "Γ", "conduction_bottom_at": "Γ", "least_direct_gap_eV": 0.3, "band_gap_with_spin_orbit_eV": 0.07, "least_direct_gap_with_spin_orbit_eV": 0.07}, "structure": {"cell": {"a": 3.972, "c": 12.738}, "sites": [["Ce", "4e", 0, 0, 0.3406], ["Sb", "2a", 0, 0, 0], ["O", "2c", 0, 0.5, 0.25], ["N", "2d", 0, 0.5, 0.75]], "relaxed_in": "r²SCAN", "starting_structure": "a guess, made by putting other elements into another crystal's structure, and relaxing or resizing it with learned potentials"}, "ground_state": {"method": "r²SCAN", "program": "dft", "energy_above_hull_meV_per_atom": 6, "band_gap_eV": 0.18, "band_gap_with_spin_orbit_eV": 0.06, "magnetic_order": "none"}, "notes_on_the_results": {"notes": ["In so narrow a gap the coupling may have inverted the bands, which this calculation doesn't check.", "The remaining notes are on the crystal's structure and ground state.", "The crystal lies 6 meV per atom above another structure of this formula, one from our own calculations in space group Cmme."]}, "run_times": {"this_property": ["HSE06 single point with band energies, 3 runs (5 atoms, 147 k-points): from 47 s (bands at 3 k-points) to 53 s (bands at 4 k-points) on 16 vCPUs (AMD EPYC), summing to 2.5 min.", "HSE06 single point (5 atoms, 147 k-points): 37 s on 16 vCPUs (AMD EPYC).", "HSE06+SOC single point with band energies, 3 runs (5 atoms, 147 k-points): from 2.5 min (bands at 1 k-point) to 3.8 min (bands at 3 k-points) on 16 vCPUs (AMD EPYC), summing to 10 min.", "Together these used 3.5 vCPU-hours."]}}